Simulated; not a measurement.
{"subject": "AlSb with Mg on 1.56% of the Al sites (2.7×10²⁰ cm⁻³)", "series": ["Dopants on 1.56% of the Al sites of AlSb (2.7×10²⁰ cm⁻³)", "Mg on Al in AlSb"], "host": {"name": "AlSb", "space_group": "F-43m", "conventional_vectors_ang": {"a": [6.158, 0.0, 0.0], "b": [0.0, 0.0, 6.158], "c": [0.0, -6.158, 0.0]}, "about": "Its lattice was relaxed beforehand in our DFT code, with r²SCAN+rVV10.", "conduction_edge_at": "0.88 of the way from Γ to X", "valence_edge_at": "Γ"}, "cell": {"about": "One neutral dopant in a periodic cell with the undoped lattice, so the dopants form an ordered array, all of them substitutional, with no pairs, clusters or compensating defects. It doesn't show whether so much can be dissolved, or how much of it would be active in a real sample. In particular, one neutral dopant can't form a negative DX centre by taking another's electron.", "formula": "Al63Sb64Mg", "nearest_dopants_apart_ang": 17.4, "vectors_ang": [[0.0, 12.316, 12.316], [12.316, 0.0, 12.316], [12.316, 12.316, 0.0]]}, "structure": {"method": "r²SCAN in VASP 6.6.1 (our patched build), on a k-mesh of 3×3×3, through Γ, with our own optimiser. PBEsol first relaxed 6 starts with no symmetry in a cell of 64 atoms: the dopant on its site, with its neighbours moved out or in, with a bond broken in either of two ways, and shaken. r²SCAN then relaxed the lowest few there, each with the symmetry that it nearly had, and the best once more with no symmetry and a bond stretched. The lowest, and up to three others that might be lower at this concentration, were then relaxed in this cell. A form with less symmetry is taken only if it's lower by about 0.03 eV. In r²SCAN, a dopant whose valence differs from the replaced atom's began with a moment, and unless one is given lost it, or was lower without it. A hybrid's own relaxation, which wasn't run, might trap a carrier that this leaves free.", "site": "Al site, beside 4 Sb", "point_group": "-43m", "keeps_the_site's_symmetry": true, "dopant's_move_ang": 0.0, "bonds_ang": ["Sb 2.743", "Sb 2.743", "Sb 2.743", "Sb 2.743"], "the_replaced_atom's_bonds_ang": ["Sb 2.667", "Sb 2.667", "Sb 2.667", "Sb 2.667"], "atoms_near_the_dopant_ang": ["Mg 0.000 0.000 0.000", "Sb 1.584 -1.584 -1.584", "Sb 1.584 1.584 1.584", "Sb -1.584 -1.584 1.584", "Sb -1.584 1.584 -1.584"]}, "lattice_strain": {"method": "r²SCAN in VASP 6.6.1 (our patched build): the doped cell's stress, less the undoped cell's and corrected for the plane waves' cutoff and the forces left on its atoms, over the host's stiffness. This is the strain that would free the cell, to first order, averaged over the dopant's orientations. It includes the free carriers' own effect. The bands below are at the undoped lattice, and the gap's further change is the undoped host's under this strain, in r²SCAN.", "known_error": "Against measured lattices, for 17 dopants in Si, Ge, diamond, GaAs, GaSb and two oxides, the median error in the strain over the dopants' density was 0.25 Å³, or 9%, with every sign right, which passed our check. In those oxides, Nb's in SrTiO₃ was 1% too large, and Sn's in In₂O₃ 37% too small. It has no layered host.", "mean_linear_strain_percent": 0.063, "linear_strain_over_the_dopants'_density_ang3": 2.35, "gap's_further_change_eV": 0.003}, "bands": {"method": "Each method is a self-consistent run in VASP 6.6.1 (our patched build) on the structure above, with a Gaussian smearing of 0.08 eV and no spin–orbit coupling. Our own script unfolds its orbitals by projecting them on the host's Bloch states. A doped cell's band edge is where most of the weight of the host's edge state has gone, so the dopant's own states may lie in the gap beyond it. Where the dopant splits degenerate states, an edge or valley is the mean of those that fold onto one k-point of the cell. Changes are from the same cell with no dopant, and an edge's own shift is against the mean potential at the cores of the host's atoms beyond the dopant's neighbours. A share on an atom is that of the weight within all the atoms' spheres. Carriers count as free where over half of their orbital (or 35%, if that gives a whole number of them) lies on the host's few states nearest the edge, or nearly all on its nearest dozen, and the edge itself holds some. Two filled orbitals that share one such state evenly count as one. The plane waves reach 330 eV, with the PAW files Al_GW, Mg_GW and Sb_GW. The undoped host's Fermi surface for that many carriers comes from fine k-meshes of its primitive cell, in the same method, at 0 K, and gives the rigid bands' values. The unfolded band's shift and slope at 4 pairs of k-points then give the values with the dopant, and those with the same carriers in a uniform background in its place. Those points lie away from the array's Bragg planes, on HSE06's surface for the nearest of 0.5, 1, 2 or 3 carriers in the cell. An ordered array also slows an orbital just by mixing in the host's states that it folds nearby, as a random alloy wouldn't. So the slope is divided by that which the same mixture of up to 14 of the nearest would have in the rigid bands. The Fermi level and the edges keep the array's repulsion between those states, except among nearly level ones, whose mean is taken. The optical mass is ne²/ε₀ωp², with ωp unscreened, so a measured plasma edge lies lower by about √ε∞. It has no enhancement by phonons. None of these functionals has the carriers' dynamical screening, which narrows a real doped crystal's gap, and only the hybrid has part of their exchange. The array folds host states near the valence edge onto each other, and the dopant's self-consistent potential mixes them. The scattering potential is the root-mean-square matrix element between those that first become nearly level, about 0.16 eV from the edge and 0.44 Å⁻¹ apart, times the cell's volume. Where a second band is nearly level at the same wavevector, the mean includes the element with it too, which may be zero by symmetry. In the Born approximation the rate of scattering between them goes as its square. It isn't a mobility, and says nothing of scattering between other states. It's left out where the dopant mixes them strongly with further levels.", "known_error": "The masses missed our check against measured plasma energies: for 10 pairs of host and dopant, HSE06's median error was 32%, and the meta-GGAs' 19 to 34%. In HSE06, Mo in In₂O₃ got no mass, and counts as a miss. P in Ge was within 1%, Sn in In₂O₃ about 10% too light, C in GaAs 45% too heavy, and Nb in SrTiO₃ 65% too light. Two labs' masses for Al in ZnO themselves differ by a factor of 1.8. The rise of the absorption edge, or of the Fermi level over the valence edge, missed our check: for 10 donors in oxides and GaN, HSE06's was always above the measured one, by a median of 0.24 eV, or 82%, and the meta-GGAs' by 0.23 to 0.29 eV. It had the right order in 39 of the 41 pairs of one lab's samples that differ by over 0.05 eV. The gap's narrowing by carriers missed our check: for Si in β-Ga₂O₃ and Zn in GaAs, HSE06 gave only about 12% of that inferred from measurements, and the meta-GGAs about 5%. In our tests on F in ZnO and Al in Si, a cutoff of 620 eV with finer grids moved the meta-GGAs' change of gap, Fermi level and mass by at most 1%. For Al in 54 atoms of Si, a finer k-mesh moved HSE06's by 3%, 1% and under 1%. The array's shape matters. For 147 dopants in two shapes of cell, scaled to one concentration, r²SCAN's change of gap differed by a median of 0.012 eV (28% of it), and for one in ten by over 0.04 eV, or more than its own size. Between two shapes of cell, for 120 donors and acceptors in r²SCAN, the dopant's effect on the Fermi level differed by a median of 0.006 eV (2% of its depth), and for one in ten by over 0.04 eV (9%). Its effect on the mass differed by under 4% of the mass for nine in ten.", "r²SCAN, a meta-GGA": {"k_mesh": "5×5×5, through Γ", "spin": "It was run without spin.", "outcome": "Each dopant gives 1 free hole to the host's valence band, or 2.7×10²⁰ cm⁻³.", "undoped_gap_eV": 1.469, "gap_change_eV": -0.022, "conduction_edge": {"shift_eV": 0.022, "weight_kept_percent": 99, "on_the_dopant_percent": 0.1}, "valence_edge": {"shift_eV": 0.044, "weight_kept_percent": 95, "on_the_dopant_percent": 0.3}, "next_valleys": [{"band": "conduction", "at": "L", "from_the_edge_when_undoped_eV": 0.229, "change_eV": -0.001}, {"band": "conduction", "at": "Γ", "from_the_edge_when_undoped_eV": 0.626, "change_eV": -0.012}], "free_holes": {"with_the_dopant": {"fermi_level_below_the_valence_edge_eV": 0.105, "fermi_level_below_the_conduction_edge_eV": 1.552, "optical_mass_in_electron_masses": 0.411, "unscreened_plasma_energy_eV": 0.948}, "undoped_in_a_uniform_background": {"gap_change_eV": 0.009, "fermi_level_below_the_valence_edge_eV": 0.11, "optical_mass_in_electron_masses": 0.391, "unscreened_plasma_energy_eV": 0.972}, "undoped_with_rigid_bands": {"fermi_level_below_the_valence_edge_eV": 0.11, "optical_mass_in_electron_masses": 0.39, "unscreened_plasma_energy_eV": 0.973, "states_at_the_fermi_level_per_eV_cm3": 3.7e+21}, "rigid_bands'_change_with_spin_orbit_coupling": {"fermi_level's_depth_eV": 0.101, "optical_mass_percent": 20}}, "band_at_the_fermi_surface": {"slope_over_the_undoped_band's": 0.95, "at_each_pair_of_k_points": [0.95, 0.95, 0.95, 0.95], "with_only_the_seven_nearest_put_down_to_the_array": 0.95, "with_the_array's_own_slowing": 0.92, "weight_kept_percent": 92, "on_the_dopant_percent": 0.4, "on_the_replaced_atom_when_undoped_percent": 0.2}, "scattering_potential_for_holes_eV_ang3": 47.0}, "TASK, a meta-GGA made for band gaps": {"k_mesh": "5×5×5, through Γ", "spin": "It was run without spin.", "outcome": "Each dopant gives 1 free hole to the host's valence band, or 2.7×10²⁰ cm⁻³.", "undoped_gap_eV": 2.083, "gap_change_eV": -0.024, "conduction_edge": {"shift_eV": 0.023, "weight_kept_percent": 99, "on_the_dopant_percent": 0.1}, "valence_edge": {"shift_eV": 0.047, "weight_kept_percent": 95, "on_the_dopant_percent": 0.3}, "next_valleys": [{"band": "conduction", "at": "L", "from_the_edge_when_undoped_eV": 0.373, "change_eV": -0.003}, {"band": "conduction", "at": "Γ", "from_the_edge_when_undoped_eV": 0.956, "change_eV": -0.041}], "free_holes": {"with_the_dopant": {"fermi_level_below_the_valence_edge_eV": 0.108, "fermi_level_below_the_conduction_edge_eV": 2.167, "optical_mass_in_electron_masses": 0.408, "unscreened_plasma_energy_eV": 0.951}, "undoped_in_a_uniform_background": {"gap_change_eV": 0.01, "fermi_level_below_the_valence_edge_eV": 0.115, "optical_mass_in_electron_masses": 0.385, "unscreened_plasma_energy_eV": 0.979}, "undoped_with_rigid_bands": {"fermi_level_below_the_valence_edge_eV": 0.115, "optical_mass_in_electron_masses": 0.385, "unscreened_plasma_energy_eV": 0.979, "states_at_the_fermi_level_per_eV_cm3": 3.5e+21}}, "band_at_the_fermi_surface": {"slope_over_the_undoped_band's": 0.94, "at_each_pair_of_k_points": [0.94, 0.94, 0.94, 0.95], "with_only_the_seven_nearest_put_down_to_the_array": 0.94, "with_the_array's_own_slowing": 0.91, "weight_kept_percent": 92, "on_the_dopant_percent": 0.4, "on_the_replaced_atom_when_undoped_percent": 0.2}, "scattering_potential_for_holes_eV_ang3": 45.0}, "LAK, a meta-GGA made for gaps and bonding": {"k_mesh": "5×5×5, through Γ", "spin": "It was run without spin.", "outcome": "Each dopant gives 1 free hole to the host's valence band, or 2.7×10²⁰ cm⁻³.", "undoped_gap_eV": 1.645, "gap_change_eV": -0.026, "conduction_edge": {"shift_eV": 0.023, "weight_kept_percent": 99, "on_the_dopant_percent": 0.1}, "valence_edge": {"shift_eV": 0.048, "weight_kept_percent": 94, "on_the_dopant_percent": 0.4}, "next_valleys": [{"band": "conduction", "at": "L", "from_the_edge_when_undoped_eV": 0.216, "change_eV": -0.002}, {"band": "conduction", "at": "Γ", "from_the_edge_when_undoped_eV": 0.706, "change_eV": -0.022}], "free_holes": {"with_the_dopant": {"fermi_level_below_the_valence_edge_eV": 0.108, "fermi_level_below_the_conduction_edge_eV": 1.727, "optical_mass_in_electron_masses": 0.42, "unscreened_plasma_energy_eV": 0.937}, "undoped_in_a_uniform_background": {"gap_change_eV": 0.007, "fermi_level_below_the_valence_edge_eV": 0.115, "optical_mass_in_electron_masses": 0.396, "unscreened_plasma_energy_eV": 0.966}, "undoped_with_rigid_bands": {"fermi_level_below_the_valence_edge_eV": 0.115, "optical_mass_in_electron_masses": 0.395, "unscreened_plasma_energy_eV": 0.966, "states_at_the_fermi_level_per_eV_cm3": 3.6e+21}}, "band_at_the_fermi_surface": {"slope_over_the_undoped_band's": 0.94, "at_each_pair_of_k_points": [0.94, 0.94, 0.94, 0.94], "with_only_the_seven_nearest_put_down_to_the_array": 0.94, "with_the_array's_own_slowing": 0.9, "weight_kept_percent": 90, "on_the_dopant_percent": 0.5, "mostly_in_its_shell": "p", "on_the_replaced_atom_when_undoped_percent": 0.2}, "scattering_potential_for_holes_eV_ang3": 50.0}, "no_result": {"HSE06": "It wasn't run in this cell."}, "agreement": "The methods agree on the number of free carriers. At the undoped lattice the gap narrows in r²SCAN, TASK and LAK. Against the rigid bands', the optical mass changes by no more than 8% in r²SCAN, TASK and LAK."}, "run_times": ["PBEsol relaxation of a doped cell in VASP, 6 runs (64 atoms): 219 to 484 s each on 8 vCPUs (AMD EPYC, Intel Xeon).", "r²SCAN relaxation of a doped cell in VASP (64 atoms): 525 s on 16 vCPUs (Intel Xeon).", "r²SCAN relaxation of a doped cell in VASP, 2 runs (64 to 128 atoms): 959 to 1,039 s each on 32 vCPUs (AMD EPYC, Intel Xeon).", "r²SCAN bands of the doped cell in VASP (128 atoms): 2,372 s on 32 vCPUs (AMD EPYC).", "r²SCAN stress of the doped cell in VASP (128 atoms): 4,915 s on 32 vCPUs (AMD EPYC).", "r²SCAN stress of the undoped cell in VASP (128 atoms): 3,010 s on 32 vCPUs (AMD EPYC).", "r²SCAN bands of the undoped cell in VASP (128 atoms): 3,658 s on 32 vCPUs (AMD EPYC).", "r²SCAN bands of the undoped cell with carriers in a uniform background in VASP (128 atoms): 2,061 s on 32 vCPUs (AMD EPYC).", "TASK bands of the doped cell in VASP (128 atoms): 2,661 s on 32 vCPUs (Intel Xeon).", "TASK bands of the undoped cell in VASP (128 atoms): 3,601 s on 32 vCPUs (Intel Xeon).", "TASK bands of the undoped cell with carriers in a uniform background in VASP (128 atoms): 2,432 s on 32 vCPUs (AMD EPYC).", "LAK bands of the doped cell in VASP (128 atoms): 2,210 s on 32 vCPUs (Intel Xeon).", "LAK bands of the undoped cell in VASP (128 atoms): 2,710 s on 32 vCPUs (AMD EPYC).", "LAK bands of the undoped cell with carriers in a uniform background in VASP (128 atoms): 2,952 s on 32 vCPUs (AMD EPYC)."]}